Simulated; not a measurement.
{"formula": "SrLaNi2As2", "space_group": "P-3m1", "property": "optical response and colour of a metal", "method": {"name": "r²SCAN", "program": "dft", "known_error": "In our tests on 21 metals, its reflectance near 633 nm missed the measured one by 4 percentage points in the median, but by 19 to 28 in copper, TiN and AuAl₂, and in an earlier test by 38 in VN."}, "notes": ["The spectrum is that of independent particles, without local fields or spin–orbit coupling. The free electrons' damping isn't calculated, but taken as 0.1 eV. The transitions between bands are smeared by 0.1 eV, and their lifetimes, which would smooth peaks and dips, are left out.", "A reflectance is a flat surface's at normal incidence, and the colour is that of its mirror reflection in daylight. They and ε are means over polarisations. The film is free-standing and has that mean ε, and the sunlight is AM1.5G. The sphere is far smaller than the wavelength, and a value for a range is a mean over photon energy. The dip is the lowest clear local minimum from 390 to 750 nm, and its place is only rough.", "r²SCAN misplaces the f levels of La, so the transitions from or to them are unreliable.", "The lowest plasmon is taken as the first energy at which ε₁ rises through zero with an ε₂ under 2, or under 5 if that zero is sharp. The strongest peak of energy loss can lie far higher. Over 8 eV ε₁ often grazes zero, so the plasmon can be many eV wide, and another zero could have counted. Its energy hasn't been tested against measurement."], "values": {"unscreened_plasma_energy_of_free_electrons_eV": 3.21, "least_unscreened_plasma_energy_over_polarisations_eV": 0.47, "polarisation_of_plasmon_and_onset": "across c", "lowest_plasmon_eV": 13.71, "interband_onset_eV": null, "reflectance_percent": {"450 nm": 31, "550 nm": 39, "633 nm": 47, "650 nm": 46}, "permittivity_at_633_nm": {"ε1": 1.5, "ε2": 14}, "dip_in_reflectance": {"wavelength_nm": 510, "reflectance_percent": 28}, "interband_ε2": {"0.5 eV": 33, "0.75 eV": 25, "1 eV": 15, "1.25 eV": 9.6, "1.5 eV": 9.3, "2 eV": 13, "3 eV": 7.6, "5 eV": 6.2}, "colour_CIELAB": {"L*": 69, "a*": 10, "b*": 12, "C*": 16}, "sunlight_absorbed_by_an_opaque_piece_percent": 54, "daylight_through_a_10_nm_film_percent": 46, "width_of_hyperbolic_range_eV": 0.12, "absorption_of_a_small_sphere_in_water_um2_per_um3": {"400 to 700 nm": 20, "700 to 1350 nm": 8.8}, "mean_interband_ε2_from_800_to_2500_nm": 18}, "structure": {"cell": {"a": 4.113, "c": 8.621}, "sites": [["Sr", "1a", 0, 0, 0], ["La", "1b", 0, 0, 0.5], ["Ni", "2d", "1/3", "2/3", 0.2645], ["As", "2d", "1/3", "2/3", 0.7452]], "relaxed_in": "r²SCAN", "starting_structure": "a calculated one from the Open Quantum Materials Database"}, "ground_state": {"method": "r²SCAN", "program": "dft", "energy_above_hull_meV_per_atom": 15, "magnetic_order": "none"}, "notes_on_the_results": {"notes": ["The free electrons' plasma energy is 3.21 eV (3.9 across c and 0.5 along c). The plasmon is given for light polarised across c, where the crystal conducts best. That polarisation's ε₁ first rises through zero at 1.56 eV, but with an ε₂ of 9.6 that is too damped to count as a plasmon. The lowest zero that is sharp, or has little loss, is the plasmon at 13.71 eV.", "Up to 8 eV, the mean ε₂ of the transitions between bands has 5 peaks, of which the lowest in energy and the most prominent are 34 at 0.6 eV, 14 at 1.9 eV, 7.9 at 4.0 eV and 8.5 at 5.8 eV. For light polarised across c, the ε₂ of the transitions between bands is already over 1 at 0.3 eV, the lowest energy that is looked at, so no onset is given. A clear window, in which it stays under 1 just above the plasmon, is looked for only where the plasmon lies under 5 eV.", "At 633 nm, by axis, ε is −1.1 + 13i across c and 6.7 + 16i along c. Depending on the polarisation, it reflects 48% across c and 46% along c, a contrast of 3 points by the unrounded values.", "Between 0.5 and 5 eV, a small sphere of it in water absorbs with its most prominent peak at 2.24 eV, where its cross-section for each volume is 31 μm² per μm³ and ε is −1.5 + 5.5i for the polarisation that absorbs most. By 5 eV that cross-section has risen further, to 37. The sphere's plasmon needs ε₁ near −3.5 and a small ε₂.", "From 0.78 eV to 0.90 eV the crystal is hyperbolic: ε₁ is negative for one polarisation and positive for another, and in both larger in size than ε₂. The loss matters least at 0.84 eV, where ε is −25 + 22i across c and 18 + 12i along c. Its lower end is set by the negative ε₁, and just beyond it ε is −32 + 32i across c. Its upper end is set by the negative ε₁, and just beyond it ε is −18 + 19i across c."]}, "run_times": {"this_property": ["r²SCAN single point with independent-particle optics (6 atoms, 540 k-points, 108 bands, k·p interpolation between the k-points): 60 s on 4 vCPUs (AMD EPYC)."]}}